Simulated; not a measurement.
{"formula": "Ba3AuSi2", "space_group": "P2_1/c", "property": "barrier to an atom's migration", "of": {"atom": "Ba", "mechanism": "vacancy", "path": "the easiest"}, "method": {"name": "r²SCAN in a supercell, on paths from nudged elastic bands in the learned potential PET-OMat", "program": "The DFT code, with UPET 0.3.1 and ASE 3.30 for the paths", "known_error": "For vacancies in eight pure metals in our tests, plain r²SCAN missed measured barriers by 0.12 eV on average."}, "notes": ["The barrier is the least energy, above the lowest form of one isolated vacancy, at which the hops that were found join into an endless path. The energy to make the vacancy, its binding to other defects, and zero-point motion are left out.", "The supercell has 48 atoms and repeats every 11.2 Å, with the crystal's lattice held. The vacancy is neutral, since the crystal is a metal.", "The potential's own figures and the size corrections come from structures that the learned potential PET-OMat relaxed and DFT didn't. The potential was trained on PBE.", "Each energy has its own size correction, for the strain between the defect and its periodic copies, which the potential finds in a cell of 288 atoms.", "The limiting hop is that of DFT's path, and needn't be the one that sets the potential's own barrier.", "PET-OMat takes no spins as input, and learned mostly from parallel ones.", "An element's sites are numbered in the order in which the structure lists them.", "The search follows a limited number of forms and hops, and can miss a lower path.", "Fixed settings of the search for hops, unless a run says otherwise: BFGS relaxes the defect's forms to 0.015 eV/Å or for 150 steps, whichever comes first. Each hop is first relaxed halfway along, in up to 5 of the roomiest ways past the atoms in between. Only hops that may bear on a barrier, and a few more, get a band, by one of those ways. Another way gets one only if its middle lies below that band's top, so a lower way can be missed. A band starts with 5 to 9 images between its ends, and has springs of 1 eV/Å² and the improved tangent. FIRE moves it to 0.3 eV/Å or for 25 steps, and then, with its top image climbing and looser limits for the others, to 0.04 eV/Å or for 80 steps. A band that passes a resting place is split there. A top image that hasn't settled is then moved on its own, by BFGS. A hop is given up if its ends relax to other places, if over 0.12 eV/Å is left on its top image, or if an atom jumps over 2.2 Å between images. In a larger cell BFGS relaxes each form and saddle to 0.01 eV/Å or for 110 steps, with a saddle kept from moving along its unstable mode, or along its band if none is found. It counts as lost there if its fastest atom's distance to one of its 4 nearest neighbours changes by over 0.3 Å. Any band still running 120 minutes into the search is stopped, and so is any relaxation at 180 minutes.", "Fixed settings of the denser bands in PET-OMat: up to 12 hops that still have no saddle, and may decide the easiest path or the barrier that was asked for, get such bands from two starts, and keep the lower. Those have 7 to 35 images between their ends, whatever number the run has set, and springs of 5 eV/Å². FIRE moves them whole for up to 250 steps, and only then do their top images climb, by BFGS. They are given up 220 minutes into the search, and in this potential the search's other two limits on time are 180 minutes longer than usual.", "Fixed settings of DFT's correction of a hop: it takes up to 10 quasi-Newton steps, which start from the potential's force constants and move no atom over 0.2 Å. They end once the next is predicted to change the energy by under 0.02 eV, or 0.06 after the last that is allowed, and that change is added. A saddle whose first forces reach 0.15 eV/Å (rms) is also tested by a step off it, if any step is left.", "The values leave out spin–orbit coupling."], "caution": "The crystal's structure or ground state is in some doubt; see the notes after the results.", "values": {"barrier_eV": 0.48, "path_crosses_the_crystal": "in the bc plane", "hops_calculated_in_DFT": [{"between": "Ba3 and Ba1", "length_Å": 4.11, "direction": "along ⟨1 2 −2⟩", "saddle_above_the_lowest_form_eV": 0.3}, {"between": "Ba3 and Ba1", "length_Å": 4.22, "saddle_above_the_lowest_form_eV": 0.48}, {"between": "Ba3 and Ba3", "length_Å": 3.79, "saddle_above_the_lowest_form_eV": 0.63}], "neighbours_of_the_moving_atom": {"at_the_limiting_saddle": "1 Au at 3.22 Å and 4 Si at 3.27 to 3.72 Å", "nearest_other_atom_there": "Ba at 3.72 Å", "nearest_Au_there_had_they_not_moved": "2.82 Å", "nearest_Au_when_it_is_on_its_lattice_site": "2 at 3.55 to 3.59 Å"}, "size_correction_in_the_barrier_eV": 0.03, "by_the_learned_potential_alone": {"barrier_eV": 0.54, "energies_along_the_limiting_hop_without_size_correction_eV": [0.0, 0.07, 0.26, 0.45, 0.55, 0.49, 0.35, 0.23, 0.17], "limiting_hop_bows_by_Å": 0.4}}, "structure": {"cell": {"a": 6.614, "b": 11.223, "c": 11.22, "beta": 107.28}, "sites": [["Ba", "4e", 0.1776, 0.2283, 0.347], ["Ba", "4e", 0.209, 0.6163, 0.9678], ["Ba", "4e", 0.2852, 0.5161, 0.6002], ["Au", "4e", 0.3876, 0.7104, 0.2772], ["Si", "4e", 0.1971, 0.5139, 0.2676], ["Si", "4e", 0.358, 0.1226, 0.6445]], "relaxed_in": "r²SCAN", "starting_structure": "a calculated one from the Alexandria database"}, "ground_state": {"method": "r²SCAN", "program": "dft", "energy_above_hull_meV_per_atom": 83, "magnetic_order": "ferromagnetic", "kind_of_order_is_decided_in_this_method": false}, "notes_on_the_results": {"notes": ["As the potential relaxes it, without DFT, the vacancy is lowest at Ba3. It is 0.16 eV higher at Ba1 and 0.49 eV higher at Ba2.", "The path that was followed crosses the crystal along c. With other hops, which only the potential followed here and puts no higher than the limiting one, a path crosses the crystal in the bc plane. Only hops between Ba's own sites were tried, though in an alloy a path through another element's may be lower.", "The supercell's net moment is 3.8 μB with the vacancy at rest, and 2.5 at the saddle. Each was started from one pattern of spins, and other states of the spins or orbitals, which weren't searched, could shift the barrier.", "On the potential's vacancy and saddle, r²SCAN found forces of 0.07 eV/Å (rms). Relaxing them in r²SCAN moved atoms by up to 0.35 Å. That took 1 step for the vacancy and 2 steps for the saddle.", "Of 19 candidate hops, the potential has a finished band for 9. With no correction for the cell's size, it has the limiting hop's top at 0.55 eV. The lowest hops that this calculation left to the potential are one from Ba3 to Ba3, of 4.13 Å, with its top at 0.30 eV; one from Ba3 to Ba1, of 4.47 Å, at 0.75 eV; one from Ba1 to Ba2, of 4.17 Å, at 0.79 eV. Those with no finished band include one from Ba1 to Ba2, of 4.08 Å, whose roughly relaxed middle lies at 0.93 eV.", "Joining hops into one network in all three directions takes 0.63 eV, by a calculation that rests partly on structures which only the potential relaxed.", "In the supercell the potential has 0.59 eV for the saddle that limits its own easiest path, and on the same structures, with no atom moved, a second potential, MACE-MPA-0, has 0.54 eV.", "The remaining notes are on the crystal's structure and ground state.", "The magnetic order is undecided, since the lowest states are too close to rank with confidence. DFT often gives a metal weak moments that the real one lacks, so this one's may not be real."]}, "run_times": {"this_property": ["The learned potential PET-OMat, relaxations and nudged elastic bands for a vacancy's hops, then single points of the smaller cell in MACE-MPA-0 (47 atoms, at least 9 paths, minima and saddles relaxed again with 287 atoms): 2.4 min on 16 vCPUs (AMD EPYC).", "The learned potential PET-OMat, finite-difference Hessian to precondition DFT's steps, 4 runs (47 atoms): 15 to 28 s each on 4 vCPUs (AMD EPYC), summing to 84 s.", "r²SCAN single point, 11 runs (47 atoms, 36 k-points, spin-polarised): 2.0 to 7.9 min each on 16 vCPUs, summing to 50 min.", "Together these used 14 vCPU-hours."]}}